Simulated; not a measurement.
{"formula": "BaFe2Al3", "space_group": "Cmcm", "property": "magnetic ground state among collinear orders", "method": {"name": "r²SCAN", "program": "dft", "known_error": "On metals of V to Ni other than oxides and halides in our tests, it told rightly whether a magnet has a net moment or is an antiferromagnet in 82 of 96, made strong magnets' net moments 14% too large on average, and gave moments to 13 of 22 that have no magnetic order. Its competing phases and elements may have used any of our builds. Put on one zero, their energies agreed within 0.13 meV per atom in nine of ten, but about one magnetic run in fifty ended in another state."}, "notes": ["The moments are spins alone, and a site's is that within a sphere whose radius is about 0.4 of its atom's shortest bond.", "r²SCAN puts the magnetic metals Cr, Fe and Co too low in energy beside many of their compounds, so one that has been made can seem unstable, most of all where that element is among its competing phases.", "Plain r²SCAN's moments in the antiferromagnetic metals that we tested were about right where the measured ones are large, but 1 to 2 μB too high where those are about 2 μB or less. Plain r²SCAN also gives moments, small or large, to many metals that have no magnetic order."], "caution": "Some of these results are doubtful; see the notes after them.", "values": {"magnetic_order": "antiferromagnetic", "kind_of_order_is_decided_in_this_method": true, "net_moment_μB_per_formula_unit": 0.0, "site_moments_μB": {"Fe": [2.59, -2.59]}, "list_of_orders": [{"order": "the ground state's order (spins opposed in none of the Fe–Fe pairs at 2.55 Å, all at 4.31 Å and all at 4.36 Å)", "energy_meV_per_magnetic_atom": -68}, {"order": "spins opposed in none of the Fe–Fe pairs at 2.55 Å, half at 4.31 Å and all at 4.36 Å", "energy_meV_per_magnetic_atom": -50}, {"order": "spins opposed in none of the Fe–Fe pairs at 2.55 Å, all at 4.31 Å and none at 4.36 Å", "energy_meV_per_magnetic_atom": -37}, {"order": "spins opposed in none of the Fe–Fe pairs at 2.55 Å, none at 4.31 Å and all at 4.36 Å", "energy_meV_per_magnetic_atom": -26}, {"order": "parallel spins", "energy_meV_per_magnetic_atom": 0}, {"order": "spins opposed in all of the Fe–Fe pairs at 2.55 Å, all at 4.31 Å and all at 4.36 Å", "energy_meV_per_magnetic_atom": 143}]}, "structure": {"cell": {"a": 10.969, "b": 8.341, "c": 5.117}, "sites": [["Ba", "4c", 0, 0.1502, 0.25], ["Fe", "8e", 0.3022, 0, 0], ["Al", "4c", 0, 0.559, 0.25], ["Al", "8g", 0.2082, 0.7659, 0.25]], "relaxed_in": "r²SCAN", "starting_structure": "a calculated one from the Alexandria database"}, "ground_state": {"method": "r²SCAN", "program": "dft", "energy_above_hull_meV_per_atom": 71}, "notes_on_the_results": {"notes": ["By their coarse meshes of k-points, the list's energies can be several meV off.", "Spins are parallel out to 2.56 Å, and opposed in all of the Fe–Fe pairs at 4.33 Å and in all at 5.03 Å. The spins form alternating (110) layers, 2.6 to 4.0 Å apart.", "This is the lowest state found from 23 collinear starts. The list's distances and energies, per Fe, are from rougher runs with fewer k-points, on the structure relaxed from parallel spins. With the two compared states relaxed and with the full k-points, this state lies 71 meV per Fe below parallel spins. The list leaves out further states, from −17.9 up."]}}